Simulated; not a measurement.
{"formula": "PbFeO(BO3)", "space_group": "Pnma", "property": "magnetic order and moments", "units": {"net spin moment": "μB per formula unit", "spin moment of Fe": "μB"}, "notes": ["An atom's calculated moment is the spin within a sphere whose radius is about 0.4 of its shortest bond. That isn't what is measured: in an ionic crystal it leaves out part of the ion's spin, a tenth in one test. So no difference from a measured moment is worked out.", "The measured volume is a single paper's, mostly at room temperature, and other papers' can differ from it by 1 or 2%.", "A ground state's magnetic order is among collinear orders.", "A ground state's net spin moment is of the spins alone.", "A ground state's spin moment of Fe is of the spin within an atomic sphere.", "A hybrid's magnetic order is among a few collinear orders from r²SCAN's search.", "The starting structure is a measured one from the Crystallography Open Database, with 28 atoms in the primitive cell.", "The ground states with a U are in r²SCAN+U (U = 2.5 eV on Fe) and PBE+U (U = 3.5 eV on Fe).", "Each ground state has the lowest of a few collinear magnetic orders, which needn't be the real crystal's.", "A method without structure_from relaxed the crystal itself. Its time sums all of its runs on this crystal, with any search of magnetic orders. A method with structure_from starts from that ground state, whose runs its time leaves out, and so does one with relaxed_again_from, which then relaxes the crystal by its own method. Runs on elements and free atoms, which many crystals share, are mostly left out too. Machines differ, so like runs' times can differ severalfold. K-points are counted before symmetry."], "calculated": {"the local density approximation": [{"method": "LDA", "program": "our DFT code", "qualified_as": {"net spin moment": "in its own antiferromagnetic order"}, "notes": ["The ground state's runs didn't search the filling of the open d or f shell, so a state of lower energy, perhaps with a gap, may have been missed."], "values": {"magnetic order": "antiferromagnetic", "net spin moment": 0.0, "spin moment of Fe": 0.76}, "volume_above_measured_percent": -14.3, "vCPU_hours": 6.6, "longest_run": "Our DFT code, LDA single point with band energies (56 atoms, 72 k-points, bands at 74 k-points, spin-polarised): 2.0 min on 16 vCPUs (AMD EPYC)"}], "GGAs": [{"method": "AM05", "program": "VASP 6.6.1", "qualified_as": {"net spin moment": "in its own antiferromagnetic order"}, "values": {"magnetic order": "antiferromagnetic", "net spin moment": 0.0, "spin moment of Fe": 3.4}, "volume_above_measured_percent": 0.7}, {"method": "BLYP", "program": "our DFT code", "qualified_as": {"net spin moment": "in its own antiferromagnetic order"}, "values": {"magnetic order": "antiferromagnetic", "net spin moment": 0.0, "spin moment of Fe": 3.51}, "volume_above_measured_percent": 11.9, "vCPU_hours": 2.0, "longest_run": "Our DFT code, BLYP relaxation (28 atoms, 48 k-points, spin-polarised, 7 steps): 71 s on 16 vCPUs (AMD EPYC)"}, {"method": "PBE", "program": "our DFT code", "qualified_as": {"net spin moment": "in its own antiferromagnetic order"}, "values": {"magnetic order": "antiferromagnetic", "net spin moment": 0.0, "spin moment of Fe": 3.51}, "volume_above_measured_percent": 5.3, "vCPU_hours": 2.3, "longest_run": "Our DFT code, PBE single point (56 atoms, 24 k-points, spin-polarised, light settings): 73 s on 16 vCPUs (AMD EPYC)"}, {"method": "PBEsol", "program": "our DFT code", "qualified_as": {"net spin moment": "in its own antiferromagnetic order"}, "values": {"magnetic order": "antiferromagnetic", "net spin moment": 0.0, "spin moment of Fe": 3.35}, "volume_above_measured_percent": -2.4, "vCPU_hours": 11, "longest_run": "Our DFT code, PBEsol relaxation (56 atoms, 72 k-points, spin-polarised, 15 steps): 6.1 min on 16 vCPUs (AMD EPYC)"}, {"method": "revPBE", "program": "our DFT code", "qualified_as": {"net spin moment": "in its own antiferromagnetic order"}, "values": {"magnetic order": "antiferromagnetic", "net spin moment": 0.0, "spin moment of Fe": 3.59}, "volume_above_measured_percent": 11.7, "vCPU_hours": 2.5, "longest_run": "Our DFT code, revPBE single point with band energies (28 atoms, 120 k-points, bands at 131 k-points, spin-polarised): 1.9 min on 16 vCPUs (Intel Xeon)"}, {"method": "RPBE", "program": "our DFT code", "qualified_as": {"net spin moment": "in its own antiferromagnetic order"}, "values": {"magnetic order": "antiferromagnetic", "net spin moment": 0.0, "spin moment of Fe": 3.61}, "volume_above_measured_percent": 13.4, "vCPU_hours": 2.9, "longest_run": "Our DFT code, RPBE single point with band energies (28 atoms, 120 k-points, bands at 122 k-points, spin-polarised): 2.0 min on 16 vCPUs (AMD EPYC)"}], "GGAs with dispersion forces": [{"method": "BEEF-vdW", "program": "VASP 6.6.1", "qualified_as": {"net spin moment": "in its own antiferromagnetic order"}, "values": {"magnetic order": "antiferromagnetic", "net spin moment": 0.0, "spin moment of Fe": 3.6}, "volume_above_measured_percent": 5.3}, {"method": "optB86b-vdW", "program": "VASP 6.6.1", "qualified_as": {"net spin moment": "in its own antiferromagnetic order"}, "values": {"magnetic order": "antiferromagnetic", "net spin moment": 0.0, "spin moment of Fe": 3.42}, "volume_above_measured_percent": -1.4}, {"method": "optB88-vdW", "program": "VASP 6.6.1", "qualified_as": {"net spin moment": "in its own antiferromagnetic order"}, "values": {"magnetic order": "antiferromagnetic", "net spin moment": 0.0, "spin moment of Fe": 3.41}, "volume_above_measured_percent": -0.3}, {"method": "PBE+D3", "program": "our DFT code", "qualified_as": {"net spin moment": "in its own antiferromagnetic order"}, "caution": "Some of these results are doubtful; see the notes after them.", "values": {"magnetic order": "antiferromagnetic", "net spin moment": 0.0, "spin moment of Fe": 3.44}, "volume_above_measured_percent": -0.2, "vCPU_hours": 2.9, "longest_run": "Our DFT code, PBE+D3 single point with band energies (28 atoms, 120 k-points, bands at 157 k-points, spin-polarised): 89 s on 16 vCPUs (AMD EPYC)", "notes_on_the_results": {"notes": ["D3's coefficients change steeply with this crystal's size, which may have given it a false cell, energy, modulus or magnetic order."]}}, {"method": "rev-vdW-DF2", "program": "VASP 6.6.1", "qualified_as": {"net spin moment": "in its own antiferromagnetic order"}, "values": {"magnetic order": "antiferromagnetic", "net spin moment": 0.0, "spin moment of Fe": 3.4}, "volume_above_measured_percent": -0.9}, {"method": "revPBE+D3", "program": "our DFT code", "qualified_as": {"net spin moment": "in its own antiferromagnetic order"}, "caution": "Some of these results are doubtful; see the notes after them.", "values": {"magnetic order": "antiferromagnetic", "net spin moment": 0.0, "spin moment of Fe": 3.49}, "volume_above_measured_percent": 0.1, "vCPU_hours": 2.3, "longest_run": "Our DFT code, revPBE+D3 single point (56 atoms, 32 k-points, spin-polarised, light settings): 80 s on 16 vCPUs (Intel Xeon)", "notes_on_the_results": {"notes": ["D3's coefficients change steeply with this crystal's size, which may have given it a false cell, energy, modulus or magnetic order."]}}, {"method": "rVV10", "program": "VASP 6.6.1", "qualified_as": {"net spin moment": "in its own antiferromagnetic order"}, "values": {"magnetic order": "antiferromagnetic", "net spin moment": 0.0, "spin moment of Fe": 3.34}, "volume_above_measured_percent": 0.6}, {"method": "vdW-DF-cx", "program": "VASP 6.6.1", "qualified_as": {"net spin moment": "in its own antiferromagnetic order"}, "values": {"magnetic order": "antiferromagnetic", "net spin moment": 0.0, "spin moment of Fe": 3.41}, "volume_above_measured_percent": -2.5}, {"method": "vdW-DF2", "program": "VASP 6.6.1", "qualified_as": {"net spin moment": "in its own antiferromagnetic order"}, "values": {"magnetic order": "antiferromagnetic", "net spin moment": 0.0, "spin moment of Fe": 3.43}, "volume_above_measured_percent": 6.7}, {"method": "vdW-DF3-opt2", "program": "VASP 6.6.1", "qualified_as": {"net spin moment": "in its own antiferromagnetic order"}, "values": {"magnetic order": "antiferromagnetic", "net spin moment": 0.0, "spin moment of Fe": 3.38}, "volume_above_measured_percent": -1.7}], "meta-GGAs": [{"method": "LAK", "program": "VASP 6.6.1", "qualified_as": {"net spin moment": "in its own antiferromagnetic order"}, "values": {"magnetic order": "antiferromagnetic", "net spin moment": 0.0, "spin moment of Fe": 3.91}, "volume_above_measured_percent": 4.1}, {"method": "MS2", "program": "VASP 6.6.1", "qualified_as": {"net spin moment": "in its own antiferromagnetic order"}, "values": {"magnetic order": "antiferromagnetic", "net spin moment": 0.0, "spin moment of Fe": 0.83}, "volume_above_measured_percent": -7.5}, {"method": "revTPSS", "program": "VASP 6.6.1", "qualified_as": {"net spin moment": "in its own antiferromagnetic order"}, "values": {"magnetic order": "antiferromagnetic", "net spin moment": 0.0, "spin moment of Fe": 3.61}, "volume_above_measured_percent": 0.0}, {"method": "r²SCAN", "program": "our DFT code", "qualified_as": {"net spin moment": "in its own antiferromagnetic order"}, "values": {"magnetic order": "antiferromagnetic", "net spin moment": 0.0, "spin moment of Fe": 3.83}, "volume_above_measured_percent": 2.0, "vCPU_hours": 1.4, "longest_run": "Our DFT code, r²SCAN single point (56 atoms, 12 k-points, spin-polarised, light settings): 36 s on 16 vCPUs (AMD EPYC)"}, {"method": "r²SCAN", "program": "VASP 6.6.1", "qualified_as": {"net spin moment": "in its own antiferromagnetic order"}, "values": {"magnetic order": "antiferromagnetic", "net spin moment": 0.0, "spin moment of Fe": 3.83}, "volume_above_measured_percent": 1.8}, {"method": "r²SCAN+D3", "program": "our DFT code", "qualified_as": {"net spin moment": "in its own antiferromagnetic order"}, "values": {"magnetic order": "antiferromagnetic", "net spin moment": 0.0, "spin moment of Fe": 3.82}, "volume_above_measured_percent": 0.1, "vCPU_hours": 1.5, "longest_run": "Our DFT code, r²SCAN+D3 single point (56 atoms, 12 k-points, spin-polarised, light settings): 34 s on 16 vCPUs (Intel Xeon)"}, {"method": "r²SCAN+D4", "program": "our DFT code", "qualified_as": {"net spin moment": "in its own antiferromagnetic order"}, "values": {"magnetic order": "antiferromagnetic", "net spin moment": 0.0, "spin moment of Fe": 3.82}, "volume_above_measured_percent": 0.3, "vCPU_hours": 1.7, "longest_run": "Our DFT code, r²SCAN+D4 single point with band energies (28 atoms, 120 k-points, bands at 51 k-points, spin-polarised): 50 s on 16 vCPUs (Intel Xeon)"}, {"method": "r²SCAN+rVV10", "program": "our DFT code", "qualified_as": {"net spin moment": "in its own antiferromagnetic order"}, "values": {"magnetic order": "antiferromagnetic", "net spin moment": 0.0, "spin moment of Fe": 3.81}, "volume_above_measured_percent": -0.6, "vCPU_hours": 1.9, "H100_GPU_hours": 0.0024, "longest_run": "Our DFT code, r²SCAN+rVV10 single point with band energies (28 atoms, 120 k-points, bands at 74 k-points, spin-polarised): 85 s on 16 vCPUs (Intel Xeon)"}], "functionals with a Hubbard U": [{"method": "PBE+U", "program": "our DFT code", "qualified_as": {"net spin moment": "in its own antiferromagnetic order"}, "values": {"magnetic order": "antiferromagnetic", "net spin moment": 0.0, "spin moment of Fe": 3.85}, "volume_above_measured_percent": 7.2, "vCPU_hours": 1.1, "longest_run": "Our DFT code, PBE+U single point with band energies (28 atoms, 120 k-points, bands at 70 k-points, spin-polarised): 56 s on 16 vCPUs (AMD EPYC)"}, {"method": "r²SCAN+U", "program": "our DFT code", "qualified_as": {"net spin moment": "in its own antiferromagnetic order"}, "values": {"magnetic order": "antiferromagnetic", "net spin moment": 0.0, "spin moment of Fe": 3.95}, "volume_above_measured_percent": 2.4, "vCPU_hours": 2.3, "longest_run": "Our DFT code, r²SCAN+U relaxation (28 atoms, 60 k-points, spin-polarised, 9 steps): 71 s on 16 vCPUs (AMD EPYC)"}], "hybrid functionals": [{"method": "B3LYP", "program": "our DFT code", "qualified_as": {"net spin moment": "in its own antiferromagnetic order"}, "values": {"magnetic order": "antiferromagnetic", "net spin moment": 0.0, "spin moment of Fe": 3.92}, "volume_above_measured_percent": 7.6, "vCPU_hours": 7.9, "longest_run": "Our DFT code, B3LYP single point (28 atoms, 16 k-points, spin-polarised): 7.8 min on 16 vCPUs (Intel Xeon)"}, {"method": "HSE06", "program": "our DFT code", "qualified_as": {"net spin moment": "in its own antiferromagnetic order"}, "values": {"magnetic order": "antiferromagnetic", "net spin moment": 0.0, "spin moment of Fe": 3.99}, "volume_above_measured_percent": 3.6, "vCPU_hours": 8.4, "longest_run": "Our DFT code, HSE06 single point (28 atoms, 16 k-points, spin-polarised): 9.8 min on 16 vCPUs (AMD EPYC)"}, {"method": "HSE06+D3", "program": "our DFT code", "qualified_as": {"net spin moment": "in its own antiferromagnetic order"}, "values": {"magnetic order": "antiferromagnetic", "net spin moment": 0.0, "spin moment of Fe": 3.98}, "volume_above_measured_percent": -0.4, "vCPU_hours": 6.0, "H100_GPU_hours": 0.0024, "longest_run": "Our DFT code, HSE06+D3 single point (28 atoms, 16 k-points, spin-polarised): 4.8 min on 16 vCPUs (AMD EPYC)"}, {"method": "HSEsol", "program": "our DFT code", "qualified_as": {"net spin moment": "in its own antiferromagnetic order"}, "values": {"magnetic order": "antiferromagnetic", "net spin moment": 0.0, "spin moment of Fe": 3.96}, "volume_above_measured_percent": -0.2, "vCPU_hours": 21, "longest_run": "Our DFT code, HSEsol relaxation (28 atoms, 16 k-points, spin-polarised, 10 steps): 31 min on 16 vCPUs (Intel Xeon)"}, {"method": "PBE0", "program": "our DFT code", "qualified_as": {"net spin moment": "in its own antiferromagnetic order"}, "values": {"magnetic order": "antiferromagnetic", "net spin moment": 0.0, "spin moment of Fe": 3.99}, "volume_above_measured_percent": 3.4, "vCPU_hours": 6.7, "longest_run": "Our DFT code, PBE0 relaxation (28 atoms, 16 k-points, spin-polarised, 7 steps): 4.5 min on 16 vCPUs (AMD EPYC)"}, {"method": "r²SCAN0", "program": "our DFT code", "qualified_as": {"net spin moment": "in its own antiferromagnetic order"}, "values": {"magnetic order": "antiferromagnetic", "net spin moment": 0.0, "spin moment of Fe": 4.06}, "volume_above_measured_percent": 0.8, "vCPU_hours": 7.5, "longest_run": "Our DFT code, r²SCAN0 single point (28 atoms, 16 k-points, spin-polarised): 6.4 min on 16 vCPUs (Intel Xeon)"}, {"method": "r²SCANh", "program": "our DFT code", "qualified_as": {"net spin moment": "in its own antiferromagnetic order"}, "values": {"magnetic order": "antiferromagnetic", "net spin moment": 0.0, "spin moment of Fe": 3.94}, "volume_above_measured_percent": 1.4, "vCPU_hours": 5.7, "longest_run": "Our DFT code, r²SCANh relaxation (28 atoms, 16 k-points, spin-polarised, 5 steps): 3.1 min on 16 vCPUs (Intel Xeon)"}]}, "without_a_value": [{"methods": ["SCAN in VASP"], "why": "Our set-up doesn't run it."}, {"methods": ["OFR2 in VASP"], "why": "Our set-up doesn't run it."}]}